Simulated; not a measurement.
{"formula": "Sr4In2N", "space_group": "I4_1/amd", "property": "phonon spectrum", "method": {"name": "harmonic phonons by finite displacements in r²SCAN", "program": "Our DFT code for the forces and phonopy 4.13 for the interpolation, with our own scripts for the force constants and sums", "known_error": "In our tests of r²SCAN, 11 of 136 crystals with a measured structure had an imaginary mode, and in 7 crystals whose lowest mode was at 20i to 73i cm⁻¹, VASP's lay within 9 cm⁻¹ of it."}, "notes": ["The force constants are from frozen waves at 4 distinct wavevectors, on a superlattice that is at least 10 Å across. The softest waves were calculated again with more k-points.", "The electrons are smeared by 0.15 eV, which weakens any anomaly that comes from the Fermi surface.", "The zone's boundary is listed only where a wave doubles the cell.", "In a metal an imaginary mode can depend on the functional: in our test on a compound without moments, one of about 70i cm⁻¹ in r²SCAN was a real 75 in PBEsol.", "The k-points can move a metal's low modes far: in our tests a denser mesh raised one by half in one metal, and made a large imaginary one real in another.", "The dispersion's lines are in the reciprocal axes of the conventional cell, and run from Γ up to the wave that doubles the primitive cell. A point with * is interpolated, which is least sure for the lowest branches, and can make a real mode imaginary.", "A negative frequency is an imaginary one.", "Wavevectors q are in the reciprocal axes of the conventional cell."], "caution": "Some of these results are doubtful; see the notes after them.", "values": {"has_imaginary_modes": true, "most_imaginary_frequency_cm-1": -13, "most_imaginary_at": "q = (1/2, 1/2, 0)", "highest_frequency_cm-1": 364, "optical_frequencies_at_gamma_cm-1": [41, 41, 48, 48, 59, 62, 64, 64, 70, 70, 73, 73, 74, 74, 74, 82, 82, 89, 90, 90, 91, 109, 109, 109, 109, 134, 140, 155, 155, 156, 156, 156, 163, 246, 246, 247, 247, 349, 353], "frequencies_at_zone_boundary_cm-1": {"q = (1/2, 1/2, 0)": [-13, -13, 26, 26, 27, 27, 63, 63, 64, 64, 70, 70, 71, 71, 77, 77, 78, 78, 96, 96, 97, 97, 113, 113, 122, 122, 122, 122, 125, 125, 131, 131, 133, 133, 204, 204, 359, 359, 359, 359, 364, 364], "q = (0, 0, 1)": [24, 24, 26, 26, 35, 35, 53, 53, 62, 62, 71, 71, 71, 71, 73, 73, 75, 75, 81, 81, 89, 89, 94, 94, 101, 101, 114, 114, 137, 137, 154, 154, 156, 156, 159, 159, 246, 246, 248, 248, 351, 351], "q = (1/2, 0, 1/2)": [33, 39, 56, 56, 58, 59, 60, 63, 68, 68, 72, 73, 75, 76, 76, 79, 81, 84, 87, 88, 89, 90, 96, 100, 102, 106, 118, 119, 126, 128, 134, 142, 144, 145, 178, 181, 254, 254, 352, 355, 358, 359]}, "dispersion_cm-1": {"(ζ, 0, 0)": {"ζ = 0": [0, 0, 0, 41, 41, 48, 48, 59, 62, 64, 64, 70, 70, 73, 73, 74, 74, 74, 82, 82, 89, 90, 90, 91, 109, 109, 109, 109, 134, 140, 155, 155, 155, 156, 156, 163, 246, 246, 247, 247, 349, 353], "ζ = 1/2*": [33, 39, 55, 58, 58, 60, 60, 62, 68, 68, 72, 73, 75, 76, 76, 79, 81, 84, 87, 88, 89, 90, 96, 100, 102, 106, 118, 120, 126, 128, 134, 142, 144, 145, 178, 181, 253, 254, 351, 356, 356, 359], "ζ = 1": [24, 24, 26, 26, 35, 35, 53, 53, 62, 62, 71, 71, 71, 71, 73, 73, 75, 75, 81, 81, 89, 89, 94, 94, 101, 101, 114, 114, 137, 137, 154, 154, 156, 156, 159, 159, 246, 246, 248, 248, 351, 351]}, "(ζ, ζ, 0)": {"ζ = 0": [0, 0, 0, 41, 41, 48, 48, 59, 62, 64, 64, 70, 70, 73, 73, 74, 74, 74, 82, 82, 89, 90, 90, 91, 109, 109, 109, 109, 134, 140, 155, 155, 155, 156, 156, 163, 246, 246, 247, 247, 349, 353], "ζ = 1/4*": [33, 41, 42, 46, 46, 50, 52, 54, 62, 64, 68, 69, 71, 75, 77, 79, 80, 81, 91, 92, 93, 94, 101, 101, 105, 113, 115, 118, 132, 133, 136, 137, 139, 145, 182, 187, 307, 307, 309, 309, 355, 358], "ζ = 1/2": [-13, -13, 26, 26, 27, 27, 63, 63, 64, 64, 70, 70, 71, 71, 77, 77, 78, 78, 96, 96, 97, 97, 113, 113, 122, 122, 122, 122, 125, 125, 131, 131, 133, 133, 204, 204, 359, 359, 359, 359, 364, 364]}, "(0, 0, ζ)": {"ζ = 0": [0, 0, 0, 41, 41, 48, 48, 59, 62, 64, 64, 70, 70, 73, 73, 74, 74, 74, 82, 82, 89, 90, 90, 91, 109, 109, 109, 109, 134, 140, 155, 155, 155, 156, 156, 163, 246, 246, 247, 247, 349, 353], "ζ = 1/2*": [13, 13, 19, 35, 35, 49, 51, 51, 63, 63, 67, 70, 70, 72, 73, 73, 74, 75, 82, 82, 89, 91, 92, 92, 104, 104, 112, 112, 135, 139, 155, 155, 156, 156, 157, 162, 246, 246, 248, 248, 350, 352], "ζ = 1": [24, 24, 26, 26, 35, 35, 53, 53, 62, 62, 71, 71, 71, 71, 73, 73, 75, 75, 81, 81, 89, 89, 94, 94, 101, 101, 114, 114, 137, 137, 154, 154, 156, 156, 159, 159, 246, 246, 248, 248, 351, 351]}}, "density_of_states": {"bin_width_cm-1": 20, "percent_of_modes": [0, 6, 11, 23, 14, 10, 11, 5, 2, 2, 0, 0, 2, 1, 1, 1, 1, 7, 1], "percent_imaginary": 0.1}, "mean_frequency_cm-1": null, "zero_point_energy_meV_per_atom": null, "vibrational_entropy_J_per_K_mol_atoms": null, "isochoric_heat_capacity_J_per_K_mol_atoms": null}, "structure": {"origin_choice": 2, "cell": {"a": 5.237, "c": 30.694}, "sites": [["Sr", "8e", 0, 0.25, 0.1253], ["Sr", "8e", 0, 0.25, 0.793], ["In", "8e", 0, 0.25, 0.2835], ["N", "4a", 0, 0.75, 0.125]], "relaxed_in": "r²SCAN", "starting_structure": "a calculated one from the Materials Project"}, "ground_state": {"method": "r²SCAN", "program": "our DFT code", "energy_above_hull_meV_per_atom": 0, "magnetic_order": "none"}, "notes_on_the_results": {"notes": ["There are imaginary modes at 1 of the 4 wavevectors that were calculated. The lowest calculated mode is 13i cm⁻¹ at q = (1/2, 1/2, 0). It has 99% of its kinetic energy on Sr, and moves the atoms mostly perpendicular to c. Sr moves furthest. So the crystal, as calculated, would probably distort at 0 K, unless zero-point motion prevents it. Heat can make such a structure stable, which harmonic phonons can't show.", "The sums over the modes don't count as values, since they need every mode to be real. With every imaginary mode taken as a real one of the same size, the sums over the zone give a mean frequency of 124 cm⁻¹, a zero-point energy of 23.2 meV per atom, and at 298 K an entropy of 43.5 and a heat capacity of 23.9 J/(K·mol of atoms). The lowest gap in the spectrum runs from 204 to 246 cm⁻¹."]}, "run_times": {"this_property": ["Our DFT code, r²SCAN single point, 35 runs (spin-polarised): from 21 s (14 atoms, 200 k-points) to 8.2 min (28 atoms, 100 k-points) on 16 vCPUs (AMD EPYC), summing to 2.9 h.", "Our DFT code, r²SCAN single point, 10 runs (28 atoms, 400 k-points, spin-polarised): 11 to 14 min each on 32 vCPUs (AMD EPYC), summing to 2.1 h.", "phonopy, phonon spectrum and thermal properties from given force constants (14 atoms): 2 s on 4 vCPUs (AMD EPYC).", "phonopy, phonon density of states from given force constants (14 atoms): 2 s on 4 vCPUs (AMD EPYC).", "phonopy, phonon dispersion from given force constants (14 atoms): 1 s on 4 vCPUs (AMD EPYC).", "Together these used 112 vCPU-hours."]}}